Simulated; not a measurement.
{"formula": "Rb3Sb2Br9", "space_group": "P-3m1", "property": "Seebeck coefficient against doping and temperature", "of": {"carriers": "electrons"}, "method": {"name": "Boltzmann equation at a constant relaxation time, on HSE06's bands with spin–orbit coupling, as our own script fitted them to its levels and r²SCAN's", "program": "The DFT code and BoltzTraP2 26.3.1", "known_error": "In our only tests with gaps over 1 eV in r²SCAN, on three oxides and TiCoSb, whose gaps reach 2.2 eV, it fell short of all 14 measured coefficients, typically by a third. Our checks add no k-points between the lines that a note describes, so a value can occasionally be off by several times what they show, above all where many bands cross near an edge, as in a supercell."}, "notes": ["Each mass is that of one parabolic band with as many electrons and the same conductivity or Seebeck coefficient.", "The values without an axis are for grains of all orientations side by side.", "While one sign of carrier conducts, the coefficient depends on how the relaxation time changes with energy, and not on its length. The second set of values has scattering in proportion to the density of states, which in doped crystals missed measurements by more, nearly always falling short, and sometimes had the wrong sign.", "The highest power factor is sought among the dopings of 10¹⁷ to 10²¹ per cm³ that give the coefficient the carriers' own sign, and leave the Fermi level within 0.5 eV of the gap.", "Doping only moves the Fermi level in the static crystal's bands, which is crude at 10²¹ per cm³. Phonon drag and polarons are left out, and whether the crystal can be so doped or so heated isn't calculated.", "The remaining notes are on the crystal's structure and ground state.", "A real form can lie above another if it is made at high pressure or temperature. DFT can also misrank two forms, as r²SCAN puts rutile above anatase, and hcp Co above bcc.", "The gap of a halide in r²SCAN+rVV10 is typically 25 to 35% too narrow, by our tests.", "With spin–orbit coupling a gap in r²SCAN+rVV10 is usually too narrow, so it needn't be nearer the real one than the gap without."], "caution": "The crystal's structure or ground state is in some doubt; see the notes after the results.", "values": {"net_doping_per_cm3": [1e+18, 1e+19, 1e+20, 1e+21], "seebeck_coefficient_microvolt_per_K": {"300 K": [-561, -365, -178, -32], "600 K": [-634, -436, -240, -60], "900 K": [-669, -471, -273, -80]}, "seebeck_coefficient_with_scattering_by_density_of_states_microvolt_per_K": {"300 K": [-479, -288, -138, -15], "600 K": [-594, -397, -210, -33], "900 K": [-638, -440, -245, -52]}, "seebeck_coefficient_by_axis_microvolt_per_K": {"a": {"300 K": [-575, -378, -190, -33], "600 K": [-646, -447, -250, -62], "900 K": [-677, -479, -280, -82]}, "c": {"300 K": [-542, -346, -160, -29], "600 K": [-614, -416, -220, -53], "900 K": [-653, -454, -257, -74]}}, "conductivity_over_relaxation_time_1e18_per_ohm_m_s": {"300 K": [0.034, 0.34, 3.4, 27], "600 K": [0.032, 0.32, 3.2, 26], "900 K": [0.029, 0.29, 2.9, 23]}, "conductivity_over_relaxation_time_by_axis_1e18_per_ohm_m_s": {"a": {"300 K": [0.03, 0.3, 3.1, 30], "600 K": [0.031, 0.31, 3.1, 28], "900 K": [0.029, 0.29, 2.9, 25]}, "c": {"300 K": [0.043, 0.42, 4.0, 22], "600 K": [0.034, 0.34, 3.2, 21], "900 K": [0.028, 0.28, 2.7, 19]}}, "fermi_level_above_the_conduction_band_bottom_eV": {"300 K": [-0.09, -0.03, 0.04, 0.23], "600 K": [-0.25, -0.13, 0.0, 0.23], "900 K": [-0.43, -0.25, -0.06, 0.21]}, "conductivity_mass_in_electron_masses": {"300 K": [0.83, 0.83, 0.83, 1.0], "600 K": [0.88, 0.88, 0.89, 1.1], "900 K": [0.97, 0.97, 0.99, 1.2]}, "seebeck_mass_in_electron_masses": {"300 K": [1.7, 1.7, 1.7, 1.1], "600 K": [1.5, 1.5, 1.4, 1.0], "900 K": [1.3, 1.3, 1.3, 0.92]}, "highest_power_factor_over_relaxation_time_1e10_W_per_m_K2_s": {"300 K": 11, "600 K": 20, "900 K": 26}, "doping_at_that_power_factor_per_cm3": {"300 K": 1e+20, "600 K": 2e+20, "900 K": 3e+20}, "seebeck_coefficient_at_that_power_factor_microvolt_per_K": {"300 K": -157, "600 K": -172, "900 K": -181}, "gap_of_these_bands_eV": 2.2}, "structure": {"cell": {"a": 7.736, "c": 9.597}, "sites": [["Rb", "1a", 0, 0, 0], ["Rb", "2d", "1/3", "2/3", 0.3329], ["Sb", "2d", "1/3", "2/3", 0.8072], ["Br", "3e", 0.5, 0, 0], ["Br", "6i", 0.1658, 0.8342, 0.6582]], "relaxed_in": "r²SCAN+rVV10", "starting_structure": "a calculated one from the Materials Project"}, "ground_state": {"method": "r²SCAN+rVV10", "program": "dft", "energy_above_hull_meV_per_atom": 14, "magnetic_order": "none"}, "notes_on_the_results": {"notes": ["The bands are r²SCAN's, corrected by a fit to HSE06's own levels at 33 k-points. Near the edges the fit misses a point that is left out of it by about 1 meV, on average.", "The bands have a gap of 2.20 eV, against a gap of 1.87 eV in r²SCAN with spin–orbit coupling.", "Within 0.3 eV of their bottom, the conduction bands have minima at A (one valley), at Γ (one valley, 0.02 eV higher) and at K (2 valleys, 0.22 eV higher). Valleys with a barrier of under 15 meV between them count as one. Where two bands cross, the interpolation can make the crossing look like a valley.", "The sums count the calculated bands' states within 1.2 eV of the band edges, with BoltzTraP2's limit on the Fermi function's argument (fd._FD_XMAX) set to 60. For the second set, our script finds the mean squared velocity at each energy in bins of 0.005 meV, on up to eight randomly shifted k-meshes.", "BoltzTraP2 interpolated the bands from 278 k-points that symmetry leaves distinct, and misses further points near the edges by about 1 meV. The crystal's lattice planes lie up to 9.6 Å apart, so each k-point near a band edge was put on a line of 16 across the zone, at right angles to those planes. As a check, the sums were repeated with lines of half as many, and with a Fourier series that is smoother from one line to the next, each time with other random shifts. That changes the given tables of Seebeck coefficients and conductivities by 1% or less, with a coefficient's size taken as at least 86 μV/K and at most 500.", "The remaining notes are on the crystal's structure and ground state.", "The crystal lies 14 meV per atom above another structure of this formula, one from the Materials Project in space group P2_1/c."]}, "run_times": {"this_property": ["r²SCAN single point, 2 runs (14 atoms): 11 s (18 k-points) and 17 s (100 k-points) on 4 vCPUs (Intel Xeon).", "r²SCAN single point with band energies (14 atoms, 18 k-points, bands at 44 k-points): 6 s on 16 vCPUs (AMD EPYC).", "r²SCAN single point with band energies, 2 runs (14 atoms, 18 k-points): 15 s (bands at 12 k-points) and 17 s (bands at 16 k-points) on 4 vCPUs (Intel Xeon).", "r²SCAN+SOC single point with band energies, 5 runs (14 atoms, 18 k-points): from 9 s (bands at 3 k-points) to 67 s (bands at 80 k-points) on 16 vCPUs (Intel Xeon), summing to 2.6 min.", "Gaussian-process model of a hybrid's correction to the bands, 3 runs: 1 to 2 s each on 4 vCPUs (AMD EPYC), summing to 4 s.", "HSE06+SOC single point with band energies, 2 runs (14 atoms, 9 k-points, light settings): 6.0 min (bands at 18 k-points) and 6.3 min (bands at 12 k-points) on 16 vCPUs (Intel Xeon).", "r²SCAN+SOC single point with band energies, 2 runs (14 atoms, 18 k-points): 2.1 min (bands at 88 k-points) and 2.1 min (bands at 87 k-points) on 16 vCPUs (Intel Xeon).", "BoltzTraP2, band interpolation and Boltzmann transport, 3 runs (14 atoms, 5 bands): from 5 s to 5 s (both of those: 278 irreducible k-points) on 4 vCPUs (AMD EPYC), summing to 15 s.", "BoltzTraP2, band interpolation and search for valleys (14 atoms, 5 bands, 109 irreducible k-points): 2 s on 4 vCPUs (AMD EPYC).", "Together these used 5.2 vCPU-hours."]}}